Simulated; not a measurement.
{"formula": "FrAg(NO3)2", "space_group": "C2/m", "property": "band gap", "method": {"name": "HSE06, without phonons or spin–orbit coupling, but for the values that name the coupling", "program": "dft", "known_error": "In our tests on crystals other than halides to which it gave 4 to 6 eV, HSE06 missed 14 measured band gaps by 0.4 eV on average, nearly always too narrow, and 28 edges of absorption by as much, either way."}, "notes": ["The nitrate ion also absorbs light near 4.1 eV, by an excitation within the ion, which a band gap leaves out (in water at 303 nm: Holliman et al., 2017, Sci. Rep. 7, 11105).", "The change that spin–orbit coupling makes to the gap is from HSE06 made self-consistent with it.", "Coordinates of k are in the reciprocal axes of the conventional cell.", "The remaining notes are on the crystal's structure and ground state.", "Nearly all the compounds of Fr from which the hull is built are copies of like elements' compounds, so a missing competing phase is likelier than usual."], "values": {"band_gap_eV": 4.55, "gap_type": "direct", "valence_top_at": "zone-boundary point k = (0.5, 0.5, 0)", "conduction_bottom_at": "zone-boundary point k = (0.5, 0.5, 0)", "least_direct_gap_eV": 4.55, "band_gap_with_spin_orbit_eV": 4.51, "least_direct_gap_with_spin_orbit_eV": 4.51}, "structure": {"cell": {"a": 20.844, "b": 5.669, "c": 5.509, "beta": 95.35}, "sites": [["Fr", "4i", 0.0915, 0, 0.2822], ["Ag", "4i", 0.3219, 0, 0.1827], ["N", "4i", 0.2596, 0, 0.6666], ["N", "4i", 0.4603, 0, 0.2356], ["O", "4i", 0.218, 0, 0.8147], ["O", "4i", 0.2424, 0, 0.4409], ["O", "4i", 0.3186, 0, 0.7392], ["O", "4i", 0.4802, 0, 0.7426], ["O", "8j", 0.0708, 0.3085, 0.7759]], "relaxed_in": "r²SCAN", "starting_structure": "a guess, made by putting other elements into another crystal's structure, with its cell estimated from like compounds, by learned potentials and a fit to DFT's volumes"}, "ground_state": {"method": "r²SCAN", "program": "dft", "energy_above_hull_meV_per_atom": 0, "band_gap_eV": 3.1, "band_gap_with_spin_orbit_eV": 3.06, "magnetic_order": "none"}, "notes_on_the_results": {"notes": ["The conduction bands are as low at a point near k = (0, 0.4, 0), to within 0.01 eV."]}, "run_times": {"this_property": ["HSE06 single point with band energies (20 atoms, 25 k-points, bands at 8 k-points): 41 s on 32 vCPUs (Intel Xeon).", "HSE06 single point with band energies (20 atoms, 15 k-points, bands at 2 k-points): 22 s on 16 vCPUs (Intel Xeon).", "HSE06+SOC single point with band energies (20 atoms, 15 k-points, bands at 2 k-points): 6.9 min on 32 vCPUs (Intel Xeon).", "Together these used 4.2 vCPU-hours."]}}